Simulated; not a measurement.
{"formula": "ZnSnP14", "space_group": "Pnma", "property": "spin–orbit splittings at the band edges", "method": {"name": "r²SCAN with spin–orbit coupling", "program": "dft", "known_error": "In our tests on 11 semiconductors with no atom heavier than tellurium, r²SCAN's split-off energies were typically 5% under the measured ones (in Carrier and Wei, arXiv:cond-mat/0403409), while its gaps are usually too narrow, and its spin splittings have had only one test against measurement (Sakano et al., arXiv:1205.3005)."}, "notes": ["The bands, and so the gap, were made self-consistent with spin–orbit coupling, with no atom moved.", "The crystal has an inversion, which with time reversal keeps every level twofold, so no band's spins are split.", "The remaining notes are on the crystal's structure and ground state.", "The gap in r²SCAN is typically 20 to 30% too narrow, by our tests."], "values": {"r²SCAN_gap_without_the_coupling_eV": 1.43, "r²SCAN_gap_with_the_coupling_eV": 1.43, "valence_top_at": "Γ", "conduction_bottom_at": "Γ", "valence_spin_splitting_meV": 0, "valence_spin_splitting_coefficient_α_eV_Å": 0, "conduction_spin_splitting_meV": 0, "conduction_spin_splitting_coefficient_α_eV_Å": 0}, "measured": ["Measured: band gap 1.6 eV."], "structure": {"cell": {"a": 12.928, "b": 9.809, "c": 10.717}, "sites": [["Zn", "4c", 0.1728, 0.25, -0.0061], ["Sn", "4c", 0.3252, 0.25, 0.5936], ["P", "4c", 0.0262, 0.25, 0.8453], ["P", "4c", 0.0951, 0.25, 0.3946], ["P", "4c", 0.3168, 0.25, 0.8468], ["P", "4c", 0.4516, 0.25, 0.2228], ["P", "8d", 0.0239, 0.5776, 0.8521], ["P", "8d", 0.0573, 0.0825, 0.7135], ["P", "8d", 0.0874, 0.5773, 0.4101], ["P", "8d", 0.1434, 0.0523, 0.1242], ["P", "8d", 0.1869, 0.0785, 0.3204]], "relaxed_in": "r²SCAN", "starting_structure": "a calculated one from the Materials Project"}, "ground_state": {"method": "r²SCAN", "program": "dft", "energy_above_hull_meV_per_atom": 0, "magnetic_order": "none"}, "notes_on_the_results": {"notes": ["Without the coupling, neither edge is a threefold level that lies clear of the other bands, so no split-off energy is given."]}, "run_times": {"this_property": ["r²SCAN+SOC single point with band energies (64 atoms, 8 k-points, with a search for the band edges over many further k-points): 95 s on 16 vCPUs (AMD EPYC)."]}}